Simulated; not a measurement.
{"formula": "YMgAgGa", "space_group": "F-43m", "property": "optical response and colour of a metal", "method": {"name": "r²SCAN", "program": "dft", "known_error": "In our tests on 21 metals, its reflectance near 633 nm missed the measured one by 4 percentage points in the median, but by 19 to 28 in copper, TiN and AuAl₂, and in an earlier test by 38 in VN."}, "notes": ["The spectrum is that of independent particles, without local fields or spin–orbit coupling. The free electrons' damping isn't calculated, but taken as 0.1 eV. The transitions between bands are smeared by 0.1 eV, and their lifetimes, which would smooth peaks and dips, are left out.", "A reflectance is a flat surface's at normal incidence, and the colour is that of its mirror reflection in daylight. They and ε are means over polarisations. The film is free-standing and has that mean ε, and the sunlight is AM1.5G. The sphere is far smaller than the wavelength, and a value for a range is a mean over photon energy. The dip is the lowest clear local minimum from 390 to 750 nm, and its place is only rough.", "r²SCAN puts the filled d bands of Ag too high, so any transitions from them begin too low, in a true metal by some tenths of an eV.", "The lowest plasmon is taken as the first energy at which ε₁ rises through zero with an ε₂ under 2, or under 5 if that zero is sharp. The strongest peak of energy loss can lie far higher. Over 8 eV ε₁ often grazes zero, so the plasmon can be many eV wide, and another zero could have counted. Its energy hasn't been tested against measurement."], "structure": {"cell": {"a": 6.904}, "sites": [["Y", "4a", 0, 0, 0], ["Mg", "4b", 0.5, 0.5, 0.5], ["Ag", "4c", 0.25, 0.25, 0.25], ["Ga", "4d", 0.75, 0.75, 0.75]], "relaxed_in": "r²SCAN", "starting_structure": "a calculated one from the Alexandria database"}, "values": {"unscreened_plasma_energy_of_free_electrons_eV": 5.32, "lowest_plasmon_eV": 12.7, "interband_onset_eV": null, "reflectance_percent": {"450 nm": 56, "550 nm": 51, "633 nm": 51, "650 nm": 52}, "permittivity_at_633_nm": {"ε1": 0.12, "ε2": 17}, "dip_in_reflectance": {"wavelength_nm": 570, "reflectance_percent": 51}, "interband_ε2": {"0.5 eV": 12, "0.75 eV": 13, "1 eV": 22, "1.25 eV": 28, "1.5 eV": 24, "2 eV": 17, "3 eV": 16, "5 eV": 5.3}, "colour_CIELAB": {"L*": 77, "a*": 0, "b*": -4, "C*": 4}, "sunlight_absorbed_by_an_opaque_piece_percent": 42, "daylight_through_a_10_nm_film_percent": 24, "absorption_of_a_small_sphere_in_water_um2_per_um3": {"400 to 700 nm": 14, "700 to 1350 nm": 5.8}, "mean_interband_ε2_from_800_to_2500_nm": 21}, "ground_state": {"method": "r²SCAN", "program": "dft", "energy_above_hull_meV_per_atom": 50, "magnetic_order": "none"}, "notes_on_the_results": {"notes": ["The mean ε₁ first rises through zero at 0.98 eV, but with an ε₂ of 24 that is too damped to count as a plasmon. The lowest zero that is sharp, or has little loss, is the plasmon at 12.70 eV.", "Up to 8 eV, the mean ε₂ of the transitions between bands has local peaks of 28 at 1.3 eV and 4.5 at 7.3 eV. It is already over 1 at 0.3 eV, the lowest energy that is looked at, so no onset is given. A clear window, in which it stays under 1 just above the plasmon, is looked for only where the plasmon lies under 5 eV.", "The absorption of a small sphere of it in water has no strong, clear peak between 0.5 and 5 eV, but rises to 97 μm² per μm³ by 5 eV. The sphere's plasmon needs ε₁ near −3.5 and a small ε₂."]}, "run_times": {"this_property": ["r²SCAN single point with independent-particle optics (4 atoms, 9×9×9 k-mesh, 57 bands, k·p interpolation between the k-points): 17 s on 4 vCPUs (AMD EPYC)."]}}